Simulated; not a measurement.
{"formula": "TaS4", "space_group": "C2/c", "property": "surface energy and band edges", "of": {"face": "(1 0 -1)", "termination": "S, with 2 S at 0.27 Å and S at 1.55 Å beneath it as cut"}, "method": {"name": "r²SCAN+rVV10 on a slab, with HSE06 for the band edges that are marked so", "program": "dft", "known_error": "In our tests on ten faces, ionisation energies were on average 0.4 eV off in HSE06 and 0.8 in r²SCAN, and up to 1.1 and 1.7 too low (MgO), and seven faces' affinities 0.3 and 0.4 eV off on average, and up to 0.9 and 1.2; the surface energy is untested."}, "notes": ["Layers, chains or molecules can stay where the learned potential left them, with forces under the limit, so the outer atoms' moves are unsure.", "The cut isn't flat, but goes round some atoms.", "The cut breaks no bond between nearest neighbours.", "The slab is bare and stoichiometric. A learned potential (PET-OMat) chose its cut and starting positions, from which r²SCAN+rVV10 relaxed it, with its middle held. A reconstruction may have been missed.", "The values leave out spin–orbit coupling."], "caution": "The crystal's structure or ground state is in some doubt; see the notes after the results.", "structure": {"cell": {"a": 13.275, "b": 10.452, "c": 7.011, "beta": 113.38}, "sites": [["Ta", "8f", 0.1327, 0.2486, 0.3824], ["S", "8f", 0.0094, 0.3474, 0.0191], ["S", "8f", 0.0291, 0.1504, 0.037], ["S", "8f", 0.228, 0.1907, 0.7578], ["S", "8f", 0.2476, 0.0594, 0.5538]], "relaxed_in": "r²SCAN+rVV10", "starting_structure": "a guess, made by putting other elements into another crystal's structure, and relaxing or resizing it with learned potentials", "slab": {"atoms": 120, "thickness_A": 20.8, "surface_cell": {"a": 12.31, "b": 10.45, "gamma": 90.0}}}, "values": {"surface_energy_J_per_m2": 0.18, "ionisation_energy_eV": 4.58, "electron_affinity_eV": 3.93, "ionisation_energy_hse06_eV": 4.81, "electron_affinity_hse06_eV": 3.52, "gap_at_face_eV": 0.65, "tensile_surface_stress_averaged_over_directions_N_per_m": 0.1, "outer_atoms_move_out_from_slab_middle_A": {"S": 0.07}}, "ground_state": {"method": "r²SCAN+rVV10", "program": "dft", "energy_above_hull_meV_per_atom": 67, "magnetic_order": "none"}, "notes_on_the_results": {"notes": ["The remaining notes are on the crystal's structure and ground state.", "Learned potentials relaxed some other structures of this formula and put them higher, and DFT didn't calculate them, so one may still be lower.", "At its size, the gap in r²SCAN+rVV10 is typically 20 to 40% too narrow, by our tests, and can be under half the real one."]}, "run_times": {"this_property": ["The learned potential PET-OMat, first guess at the structure, which DFT may not use (20 atoms): 17 s on 4 vCPUs (AMD EPYC).", "The learned potential PET-OMat, screening and relaxations of candidate slabs, 3 runs (at most 128 atoms): from 1.8 min (1 face) to 7.5 min (13 faces) on 16 vCPUs (AMD EPYC), summing to 12 min.", "r²SCAN+rVV10 relaxation in a fixed cell, 6 runs (cell with vacuum): from 33 s (40 atoms, 9 k-points, 7 steps) to 84 s (120 atoms, 6 k-points, 4 steps) on 16 vCPUs (AMD EPYC), summing to 5.2 min.", "r²SCAN+rVV10 single point, 12 runs: from 12 s (20 atoms, 84 k-points) to 66 s (120 atoms, 9 k-points, cell with vacuum) on 16 vCPUs (AMD EPYC), summing to 5.6 min.", "r²SCAN+rVV10 single point with band energies, 4 runs: from 7 s (20 atoms, 45 k-points, bands at 1 k-point) to 2.6 min (120 atoms, 9 k-points, bands at 12 k-points, cell with vacuum) on 16 vCPUs (AMD EPYC), summing to 5.0 min.", "r²SCAN+rVV10 single point with band energies (20 atoms, 36 k-points, bands at 1 k-point): 18 s on 4 vCPUs (AMD EPYC).", "HSE06 single point with band energies (20 atoms, 36 k-points, bands at 5 k-points): 28 s on 32 vCPUs (AMD EPYC).", "HSE06 single point, 3 runs (cell with vacuum): from 59 s (40 atoms, 4 k-points) to 4.2 min (80 atoms, 4 k-points) on 16 vCPUs (AMD EPYC), summing to 7.5 min.", "Together these used 9.8 vCPU-hours.", "These runs were for 3 cuts of its faces together."]}}